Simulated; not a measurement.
{"formula": "BaZn2As2", "space_group": "Pnma", "property": "relaxed structure and ground state", "method": {"name": "AM05", "program": "VASP 6.6.1", "in_general": "The crystal is relaxed with density functional theory in VASP, a plane-wave PAW code, using AM05, a GGA functional, with spin. DFT starts from a learned potential's guess (PET-MAD or PET-OMat) where that lies near the starting structure, and from the starting structure too where the guess goes far. A few collinear magnetic orders are tried wherever a moment survives, and the relaxation keeps the starting symmetry unless such an order lowers it. All this is at 0 K, for perfectly ordered crystals, without zero-point energy, spin–orbit coupling, a Hubbard U or long-range dispersion forces. VASP gives the energies, forces and stresses, and our own optimiser moves the atoms and the cell, with the stress corrected for the finite cutoff."}, "values": {"volume_Å3_per_atom": 22.55, "density_g_per_cm3": 6.16, "formation_energy_eV_per_atom": -0.673, "band_gap_eV": 0.16, "least_direct_gap_eV": 0.16, "magnetic_order": "none"}, "structure": {"cell": {"a": 9.91, "b": 4.221, "c": 10.78}, "sites": [["Ba", "4c", 0.2471, 0.25, 0.3262], ["Zn", "4c", 0.0487, 0.25, 0.6177], ["Zn", "4c", 0.0979, 0.25, 0.049], ["As", "4c", 0.3507, 0.25, 0.0393], ["As", "4c", 0.4767, 0.25, 0.6602]], "relaxed_in": "AM05", "starting_structure": "a measured one from the Crystallography Open Database", "before_relaxation": {"space_group": "Pnma", "cell": {"a": 10.01, "b": 4.246, "c": 10.91}, "sites": [["Ba", "4c", 0.2465, 0.25, 0.3248], ["Zn", "4c", 0.0498, 0.25, 0.6154], ["Zn", "4c", 0.0964, 0.25, 0.05], ["As", "4c", 0.348, 0.25, 0.0386], ["As", "4c", 0.4792, 0.25, 0.6618]]}}, "measured": ["Measured at an unlisted temperature: a = 10.010 Å, b = 4.246 Å and c = 10.910 Å (Zeitschrift für Naturforschung B 33, 151, 1978; COD 7221354). The relaxed volume is 2.8% smaller. In the measured cell, the relaxed fractional coordinates put every atom within 0.04 Å of its measured place."], "notes_on_the_results": {"notes": ["Relaxed BaZn₂As₂: space group Pnma, 20 atoms in the primitive cell, 22.55 Å³ per atom, 6.16 g/cm³", "Neighbours: Ba has 7 As at 3.26 to 3.55 Å and 3 Zn (1 at 3.33 and 2 at 3.55 Å) [2 more As at 4.19 to 4.26 Å]. Zn1 has 4 As (2 at 2.48, 1 at 2.50 and 1 at 2.59 Å) [ZnAs₄, with angles of 95, 114 and 116°]. Zn2 has 4 As (1 at 2.51, 2 at 2.54 and 1 at 2.55 Å) and 2 Zn at 3.06 Å [ZnAs₄ tetrahedron, angles 106 to 116°]. As1 has 4 Zn (2 at 2.48, 1 at 2.51 and 1 at 2.59 Å) and 3 Ba (1 at 3.26 and 2 at 3.27 Å). As2 has 4 Zn (1 at 2.50, 2 at 2.54 and 1 at 2.55 Å) and 4 Ba (2 at 3.46 and 2 at 3.55 Å).", "Formation energy: −0.673 eV per atom, from bcc Ba (space group Im-3m), hcp Zn (space group P6_3/mmc) and grey As (space group R-3m).", "Magnetism: no moments survive from a start with parallel spins.", "Band gap (AM05): 0.16 eV, direct, at Γ."]}, "run_times": {"this_calculation": ["VASP, AM05 single point, 3 runs (20 atoms): from 2.1 min (12 k-points, spin-polarised, light settings) to 2.3 min (40 k-points) on 32 vCPUs (AMD EPYC), summing to 6.6 min.", "The learned potential PET-OMat, finite-difference Hessian to precondition DFT's relaxation (20 atoms): 8 s on 4 vCPUs (Intel Xeon).", "VASP, AM05 relaxation (20 atoms, 24 k-points, 4 steps): 3.6 min on 32 vCPUs (AMD EPYC).", "VASP, AM05 single point with band energies (20 atoms, 40 k-points, bands at 105 k-points): 10 min on 32 vCPUs (AMD EPYC).", "Together these used 11 vCPU-hours."]}}